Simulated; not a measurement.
{"formula": "BaMoO4", "space_group": "I4_1/a", "property": "the optical frequencies, with the atoms that move in each", "method": {"name": "lattice dynamics at Γ, starting from the crystal as relaxed in r²SCAN+rVV10", "program": "our DFT code", "run_in": "r²SCAN+rVV10", "as_run": ["Our DFT code calculated the vibrations at Γ from displacements in r²SCAN+rVV10, for the relaxed crystal."], "in_general": "The harmonic frequencies at the zone centre of the primitive cell are calculated in the ground state's own method and magnetic order, for a metal or an insulator. They leave out the longitudinal shift, anharmonicity and the rest of the zone, so they can't show that a crystal is stable. Against 15 or more crystals' measurements, r²SCAN's and HSE06's highest frequency was typically 2 or 3% off, more if soft. Our DFT code gives the force constants, or VASP the forces on displaced atoms, from which our own scripts take them. The scripts impose the crystal's symmetry and the acoustic sum rule, and find the modes."}, "notes": ["Our DFT code calculated the vibrations at Γ from displacements in r²SCAN+rVV10, for the relaxed crystal."], "structure": {"origin_choice": 2, "cell": {"a": 5.586, "c": 12.656}, "sites": [["Ba", "4a", 0, 0.25, 0.125], ["Mo", "4b", 0, 0.25, 0.625], ["O", "16f", 0.1234, 0.0178, 0.7032]], "relaxed_in": "r²SCAN+rVV10", "starting_structure": "a measured one from the Crystallography Open Database"}, "values": {"lowest_optical_vibration_at_Γ_in_cm⁻¹": 76, "highest_vibration_at_Γ_without_the_longitudinal_shift_in_cm⁻¹": 910}, "notes_on_the_results": {"notes": ["Optical vibrations at Γ in cm⁻¹, each with the element that has the largest share of its kinetic energy: 76 (54% Mo), 80 (×2, 65% Ba), 98 (×2, 71% O), 116 (×2, 39% Mo), 134 (53% Ba), 141 (75% Ba), 151 (×2, 47% O), 153 (100% O), 202 (×2, 81% O), 203 (100% O), 279 (86% O), 319 (×2, 83% O), 325 (100% O), 327 (100% O), 349 (92% O), 361 (×2, 89% O), 376 (97% O), 379 (100% O), 802 (×2, 78% O), 805 (81% O), 817 (×2, 78% O), 844 (78% O), 909 (100% O), 910 (100% O). In a polar crystal these are the transverse frequencies.", "Each element's frequency in cm⁻¹, if one of its atoms moved in every primitive cell, all in step, with the other atoms held, as a root mean square over sites and directions: Ba 106, Mo 406 and O 501. The root mean square of all the frequencies at Γ, with the three acoustic ones as zero, is 444 cm⁻¹."]}, "run_times": {"this_calculation": ["Our DFT code, r²SCAN+rVV10 finite-difference Γ-point phonons with their ground state (12 atoms, 4×4×4 k-mesh): 12 min on 16 vCPUs (Intel Xeon)."]}}